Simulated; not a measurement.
{"series": "Capture at the (-1/-2) level of Ag_Zn in wurtzite ZnO, alone and with a neighbouring defect", "what_changes": "the neighbour", "about": "These values are gathered from the members' own records, and the series may have further members that aren't given here. A pair of members is compared in the methods that have both. The methods disagree on it if two put it in opposite orders, each by more than any stated margin, and it's otherwise too close to tell if one is within that margin. Signs are counted likewise. A percentage is null where the mean size is within the margin. Agreement between methods doesn't show that they're right.", "quantities": [{"quantity": "the level above the valence band, in eV", "methods_and_checks": ["DFT, in supercells of 120 to 224 sites, with the screened hybrid HSE06, r²SCAN with 1/ε∞ of exact exchange (DD-r²SCAN), the middle-range hybrid HISS and plain r²SCAN. Each has its own band edges and its own curves, along the line between the two charges' minima. A small v is a vacancy. HSE06's levels passed their lab check, missing 55 measured ones, mostly in Si, Ge and GaN, by 0.13 eV on average (10% of the gap), while HISS's and r²SCAN's failed it. HSE06's differences within a host missed by 0.14 eV, nearly their own mean size, its only three in oxides were about 0.4 eV too shallow, and no gate oxide or silicon nitride was checked."], "members": [{"member": "Ag_Zn–v_Zn", "note": "Its own record has further notes.", "HSE06": 1.21, "DD-r²SCAN": 1.45, "HISS": 1.36, "r²SCAN": 0.72}, {"member": "Ag_Zn–Li_Zn", "note": "Its own record has further notes.", "HSE06": 1.75, "DD-r²SCAN": 2.14, "HISS": 2.16}, {"member": "Ag_Zn–Na_Zn", "note": "Its own record has further notes.", "HSE06": 1.84, "r²SCAN": 1.13}], "agreement": {"margin": 0.03, "all methods": {"on_each_member's_sign": {"agree": 3, "disagree": 0}, "on_each_pair's_order": {"agree": 2, "disagree": 0}}, "DD-r²SCAN against HSE06": {"on_each_member's_sign": {"agree": 2, "disagree": 0}, "on_each_pair's_order": {"agree": 1, "disagree": 0}, "mean_difference": 0.315, "mean_absolute_difference_as_percent_of_the_mean_size": 21.3, "mean_absolute_difference_in_changes_between_members_as_percent_of_their_mean_size": 27.8}, "HISS against HSE06": {"on_each_member's_sign": {"agree": 2, "disagree": 0}, "on_each_pair's_order": {"agree": 1, "disagree": 0}, "mean_difference": 0.28, "mean_absolute_difference_as_percent_of_the_mean_size": 18.9, "mean_absolute_difference_in_changes_between_members_as_percent_of_their_mean_size": 48.1}, "r²SCAN against HSE06": {"on_each_member's_sign": {"agree": 2, "disagree": 0}, "on_each_pair's_order": {"agree": 1, "disagree": 0}, "mean_difference": -0.6, "mean_absolute_difference_as_percent_of_the_mean_size": 39.3, "mean_absolute_difference_in_changes_between_members_as_percent_of_their_mean_size": 34.9}}}, {"quantity": "the mean of the two charges' relaxation energies, in eV", "methods_and_checks": ["DFT, in supercells of 120 to 224 sites, with the screened hybrid HSE06, r²SCAN with 1/ε∞ of exact exchange (DD-r²SCAN), the middle-range hybrid HISS and plain r²SCAN. Each has its own band edges and its own curves, along the line between the two charges' minima. A small v is a vacancy. These missed their lab check: 20 in HSE06, mostly in GaN, were too large by 0.17 eV on average (53% of their mean), as an offset and not a factor, though changes within a host were good to 28%."], "members": [{"member": "Ag_Zn–v_Zn", "note": "Its own record has further notes.", "HSE06": 0.63, "DD-r²SCAN": 0.67, "HISS": 0.77, "r²SCAN": 0.4}, {"member": "Ag_Zn–Li_Zn", "note": "Its own record has further notes.", "HSE06": 0.83, "DD-r²SCAN": 0.86, "HISS": 0.93}, {"member": "Ag_Zn–Na_Zn", "note": "Its own record has further notes.", "HSE06": 0.83, "r²SCAN": 0.61}], "agreement": {"margin": 0.03, "all methods": {"on_each_member's_sign": {"agree": 3, "disagree": 0}, "on_each_pair's_order": {"agree": 2, "disagree": 0}}, "DD-r²SCAN against HSE06": {"on_each_member's_sign": {"agree": 2, "disagree": 0}, "on_each_pair's_order": {"agree": 1, "disagree": 0}, "mean_difference": 0.035, "mean_absolute_difference_as_percent_of_the_mean_size": 4.8, "mean_absolute_difference_in_changes_between_members_as_percent_of_their_mean_size": 5.0}, "HISS against HSE06": {"on_each_member's_sign": {"agree": 2, "disagree": 0}, "on_each_pair's_order": {"agree": 1, "disagree": 0}, "mean_difference": 0.12, "mean_absolute_difference_as_percent_of_the_mean_size": 16.4, "mean_absolute_difference_in_changes_between_members_as_percent_of_their_mean_size": 20.0}, "r²SCAN against HSE06": {"on_each_member's_sign": {"agree": 2, "disagree": 0}, "on_each_pair's_order": {"agree": 1, "disagree": 0}, "mean_difference": -0.225, "mean_absolute_difference_as_percent_of_the_mean_size": 30.8, "mean_absolute_difference_in_changes_between_members_as_percent_of_their_mean_size": 5.0}}}, {"quantity": "the classical barrier to capturing an electron, in eV, where the level is in the gap and the curves give one under 2.5", "methods_and_checks": ["DFT, in supercells of 120 to 224 sites, with the screened hybrid HSE06, r²SCAN with 1/ε∞ of exact exchange (DD-r²SCAN), the middle-range hybrid HISS and plain r²SCAN. Each has its own band edges and its own curves, along the line between the two charges' minima. A small v is a vacancy. These missed their lab check: half of 16 in HSE06 were 0.12 to 2.3 eV where the measured activation energy is under 0.09, so a high one doesn't show that the real capture is slow."], "members": [{"member": "Ag_Zn–v_Zn", "note": "Its own record has further notes.", "r²SCAN": 0.01}, {"member": "Ag_Zn–Li_Zn", "note": "Its own record has further notes.", "HSE06": 0.0, "DD-r²SCAN": 0.03, "HISS": 0.03}, {"member": "Ag_Zn–Na_Zn", "note": "Its own record has further notes.", "HSE06": 0.01}]}, {"quantity": "the classical barrier to capturing a hole, in eV, where the level is in the gap and the curves give one under 2.5", "methods_and_checks": ["DFT, in supercells of 120 to 224 sites, with the screened hybrid HSE06, r²SCAN with 1/ε∞ of exact exchange (DD-r²SCAN), the middle-range hybrid HISS and plain r²SCAN. Each has its own band edges and its own curves, along the line between the two charges' minima. A small v is a vacancy. These missed their lab check: half of 16 in HSE06 were 0.12 to 2.3 eV where the measured activation energy is under 0.09, so a high one doesn't show that the real capture is slow."], "members": [{"member": "Ag_Zn–v_Zn", "note": "Its own record has further notes. DD-r²SCAN's and r²SCAN's rest on an extended curve."}, {"member": "Ag_Zn–Li_Zn", "note": "Its own record has further notes. HSE06's, DD-r²SCAN's and HISS's rest on an extended curve."}, {"member": "Ag_Zn–Na_Zn", "note": "Its own record has further notes. HSE06's and r²SCAN's rest on an extended curve."}]}]}